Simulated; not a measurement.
{"formula": "La2PdInO6", "space_group": "P2_1/c", "property": "effective masses", "method": {"name": "r²SCAN without spin–orbit coupling or phonons, as the bare bands' conductivity masses, averaged over each edge's carriers at 300 K", "program": "The DFT code and BoltzTraP2 26.3.1", "known_error": "We have no test on magnets or on bands as narrow as its holes', whose masses depend strongly on the functional, and whose real carriers often hop as small polarons."}, "notes": ["A carrier's mass is the harmonic mean over directions.", "The distance to the next band is the least at one k-point, among the states within 0.1 eV of the edge.", "The masses are averaged over magnetic domains.", "Spin–orbit coupling on its heavy atoms can change the masses markedly.", "The moments are held in their order, which a real crystal may have lost at 300 K. Another order, even of nearly the same energy, can halve or double a heavy mass.", "The remaining notes are on the crystal's structure and ground state.", "r²SCAN can choose the wrong magnetic order, or give one to a crystal that really has none."], "caution": "Some of these results are doubtful; see the notes after them.", "structure": {"cell": {"a": 5.65, "b": 6.06, "c": 9.756, "beta": 125.12}, "sites": [["La", "4e", 0.2324, 0.0683, 0.7511], ["Pd", "2a", 0, 0, 0], ["In", "2d", 0.5, 0, 0.5], ["O", "4e", 0.1397, 0.1851, 0.4418], ["O", "4e", 0.2497, 0.6895, 0.4495], ["O", "4e", 0.35, 0.0374, 0.2411]], "relaxed_in": "r²SCAN", "starting_structure": "a calculated one from the Alexandria database"}, "values": {"electron_mass_mₑ": 1.8, "electron_masses_by_direction_mₑ": {"along b": 1.4, "at 6° from the normal to the bc plane": 1.8, "at 6° from c": 2.5}, "electron_density_of_states_mass_mₑ": 1.8, "effective_density_of_conduction_states_at_300_K_per_cm3": 5.9e+19, "distance_to_the_next_conduction_band_of_its_spin_eV": 0.32, "hole_mass_mₑ": 11, "hole_masses_by_direction_mₑ": {"along b": 8.3, "along a": 9.6, "normal to the ab plane": 24}, "hole_density_of_states_mass_mₑ": 13, "effective_density_of_valence_states_at_300_K_per_cm3": 1.2e+21, "distance_to_the_next_valence_band_of_its_spin_eV": 0.0}, "ground_state": {"method": "r²SCAN", "program": "dft", "energy_above_hull_meV_per_atom": 61, "magnetic_order": "antiferromagnetic"}, "notes_on_the_results": {"notes": ["The gap of these bands, 0.67 eV, is well under HSE06's, 1.80, so their edges may be other states than the real ones, or have other shapes.", "The magnetic cell is twice as large as the crystal's primitive cell. That folds the bands, so the next band can be the same one, brought from another wavevector.", "The remaining notes are on the crystal's structure and ground state.", "Without a U, the gap in r²SCAN of a compound with moments on an open d shell can be several times too narrow."]}, "run_times": {"this_property": ["r²SCAN single point with band energies, 6 runs (40 atoms, 84 k-points, spin-polarised): from 35 s (bands at 1 k-point) to 4.3 min (bands at 320 k-points) on 16 vCPUs (AMD EPYC), summing to 17 min.", "BoltzTraP2, band interpolation and Boltzmann transport (40 atoms, 10 bands, 580 irreducible k-points): 6 s on 4 vCPUs (AMD EPYC).", "Together these used 4.5 vCPU-hours."]}}